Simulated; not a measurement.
{"formula": "Rh2Ir2Pt", "space_group": "P-3m1", "property": "relaxed structure and formation energy", "method": {"name": "r²SCAN", "program": "dft", "known_error": "On alloys and other crystals with few anions or none in our tests, it missed measured formation enthalpies by 0.05 eV per atom and volumes by 1.5% on average. Its competing phases and elements may have used any of our builds. Put on one zero, their energies agreed within 0.13 meV per atom in nine of ten, but about one magnetic run in fifty ended in another state."}, "notes": ["A learned potential took the relaxation's first steps, and DFT finished it. No distortion of lower symmetry was looked for, except any that an order of spins or orbitals brings, so the crystal may be unstable against one.", "The values with spin–orbit coupling rest on a further run, with no atom moved. All the others leave it out.", "The hull is built from a list of measured and predicted phases of these elements, in the same method. Most of those were relaxed by a learned potential and then loosely by DFT, which in a few left the potential's cell as it was.", "In our tests the cohesive energies of 22 transition metals missed by 0.4 eV per atom on average, and a compound carries its elements' errors in proportion.", "The states at the Fermi level are averaged over about 0.1 eV.", "The formation energy is relative to fcc Rh, fcc Ir and fcc Pt.", "Our list of phases has no other structure of this formula, so none was compared."], "structure": {"cell": {"a": 2.725, "c": 11.086}, "sites": [["Rh", "2d", "1/3", "2/3", 0.2049], ["Ir", "2d", "1/3", "2/3", 0.5997], ["Pt", "1a", 0, 0, 0]], "relaxed_in": "r²SCAN", "before_relaxation": {"source": "a calculated one from the Alexandria database", "space_group": "P-3m1", "cell": {"a": 2.744, "c": 11.226}, "sites": [["Rh", "2d", "1/3", "2/3", 0.2046], ["Ir", "2d", "1/3", "2/3", 0.5996], ["Pt", "1a", 0, 0, 0]]}}, "values": {"formation_energy_eV_per_atom": 0.011, "energy_above_hull_meV_per_atom": 52, "cohesive_energy_eV_per_atom": 6.15, "band_gap_eV": 0.0, "states_at_fermi_level_per_eV_per_atom": 1.5, "unenhanced_sommerfeld_coefficient_mJ_per_K2_per_mol_of_atoms": 3.52, "density_g_per_cm3": 18.3, "volume_Å3_per_atom": 14.25, "magnetic_order": "none", "formation_energy_with_spin_orbit_eV_per_atom": 0.008, "band_gap_with_spin_orbit_eV": 0.0, "states_at_fermi_level_with_spin_orbit_per_eV_per_atom": 1.49, "dimensions_of_bonding": 3, "is_polar": false, "nearest_neighbours_Å": {"Rh–Ir": 2.68, "Pt–Pt": 2.72}, "neighbours": {"Rh": "3 Ir at 2.68 Å, 6 Rh at 2.72 Å and 3 Pt at 2.76 Å [cuboctahedron]", "Ir": "3 Rh at 2.68 Å and 9 Ir (3 at 2.71 and 6 at 2.72 Å) [anticuboctahedron]", "Pt": "6 Pt at 2.72 Å and 6 Rh at 2.76 Å [cuboctahedron]"}, "lowest_mixture_of_other_formulas": [{"formula": "Rh2IrPt", "space_group": "P4/mmm", "share_of_atoms": 0.739, "formation_energy_eV_per_atom": -0.05, "structure_is_from": "our own calculations"}, {"formula": "RhIr8", "space_group": "I4/mmm", "share_of_atoms": 0.242, "formation_energy_eV_per_atom": -0.012, "structure_is_from": "Alexandria"}, {"formula": "RhPt4", "space_group": "I4/m", "share_of_atoms": 0.019, "formation_energy_eV_per_atom": -0.02, "structure_is_from": "Alexandria"}], "energy_above_that_mixture_meV_per_atom": 52}, "notes_on_the_results": {"notes": ["Weak moments appear on a coarse mesh of k-points, but not on the finest."]}, "run_times": {"relaxation_and_ground_state": ["The learned potential PET-MAD, first guess at the structure, which DFT may not use (5 atoms): 17 s on 4 vCPUs (AMD EPYC).", "r²SCAN single point, 14 runs: from 7 s (5 atoms, 676 k-points, light settings) to 26 s (5 atoms, 1,620 k-points, spin-polarised) on 4 vCPUs (AMD EPYC), summing to 3.9 min.", "r²SCAN single point, 4 runs (10 atoms, spin-polarised, light settings): from 13 s (392 k-points) to 22 s (384 k-points) on 16 vCPUs (AMD EPYC), summing to 75 s.", "r²SCAN relaxation, 2 runs (5 atoms): 9 s (1,620 k-points, 4 steps) and 11 s (784 k-points, spin-polarised, 5 steps) on 16 vCPUs (AMD EPYC).", "r²SCAN single point with band energies (5 atoms, 784 k-points, bands at 308 k-points): 15 s on 4 vCPUs (AMD EPYC).", "r²SCAN single point with density of states (5 atoms, 324 k-points, 2,592-point k-mesh for the density of states): 12 s on 4 vCPUs (AMD EPYC).", "r²SCAN+SOC single point with density of states (5 atoms, 324 k-points, 2,592-point k-mesh for the density of states): 14 s on 16 vCPUs (AMD EPYC).", "Together these used 48 vCPU-minutes."]}}